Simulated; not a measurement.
{"formula": "MgGaF5", "space_group": "C222_1", "property": "point defect", "of": {"defect": "Mg on Ga's site"}, "method": {"name": "r²SCAN supercell at one k-point, searched from several starting structures in PBEsol, relaxed in VASP, given its energies by single points in our DFT code, corrected for its size, and set against HSE06's band edges", "program": "VASP 6.6.1 for the supercells' structures, with our DFT code for their energies, our DFT code for the band edges and the permittivity, and pydefect 0.10.1 for the correction", "known_error": "This sort of defect wasn't checked systematically, but donors' levels deeper than 0.1 eV were 0.4 eV from measured ones on average, and anion vacancies' 0.6 eV, and localised holes were up to 0.8 eV too deep; formation energies were 0.5 eV off for Schottky and Frenkel pairs, nearly all in halides, and a like calculation of neutral oxygen vacancies was 0.8 eV off. All those tests but the oxygen vacancies' had VASP's energies for the supercells, and not our DFT code's. The cells weren't relaxed again in our DFT code, which would usually change the energies only slightly. A capture's relaxation and emission peak are more sensitive to that."}, "notes": ["Charges from +1 to −1 were calculated, in a supercell of 84 atoms whose images lie 10.0 Å apart. There, at one mean-value k-point, away from Γ, VASP relaxed ten defect structures with PBEsol, and then, with r²SCAN, the best at each charge that the defect held. A relaxation stops, often at its first step in the second functional, once it is predicted to gain under 4 meV more in the first or 8 meV in the second, and that gain is counted. One that runs out of steps may have up to 50 meV left. The size correction (after Kumagai and Oba) uses a static permittivity of 5.5 to 6.5 by axis.", "The remaining notes are on the crystal's structure and ground state.", "The gap of a halide in r²SCAN is typically 25 to 35% too narrow, by our tests."], "caution": "Some of these results are doubtful; see the notes after them.", "values": {"host_band_gap_eV": 8.34, "stable_charges": [0, -1], "further_charges_may_be_stable": true, "transition_levels": [{"charges": "0/-1", "above_valence_band_eV": 3.38, "below_conduction_band_eV": 4.95, "kind": "hole localised at the defect"}], "formation_energy_with_fermi_level_at_valence_band_top_eV": {"0": 0.75, "-1": 4.13}, "formation_energy_with_fermi_level_in_mid_gap_eV": -0.04, "growth_for_these_energies": {"favours_the_defect": "most", "chemical_potentials_from_elements_at_0_K_eV": {"Mg": -9.33, "Ga": -8.34}, "in_equilibrium_with": ["the phases into which the crystal would decompose, in its place", "F₂ gas at 1000 K and 1 bar", "solid GaF₃ from the Materials Project", "solid MgF₂ from the Materials Project"]}, "opposite_growth": {"chemical_potentials_from_elements_at_0_K_eV": {"Mg": -3.77, "Ga": 0.0}, "in_equilibrium_with": ["the phases into which the crystal would decompose, in its place", "elemental Ga", "solid GaF₃ from the Materials Project", "solid MgF₂ from the Materials Project"], "adds_to_formation_energy_eV": 2.78}, "unpaired_electrons": {"0": 1, "-1": 0}, "capture_of_a_carrier": {"charge_before": 0, "captures": "electron", "zero_phonon_line_eV": 4.95, "relaxation_energy_eV": 1.93, "mean_phonon_energy_meV": 49, "huang_rhys_factor": 39.7, "classical_barrier_to_nonradiative_capture_eV": 1.18, "emission_peak_if_radiative_eV": 3.02, "emission_width_at_300_K_eV": 0.84}}, "structure": {"cell": {"a": 4.744, "b": 14.141, "c": 4.575}, "sites": [["Mg", "4b", 0, 0.1887, 0.25], ["Ga", "4b", 0, 0.4083, 0.25], ["F", "4a", 0.6626, 0, 0], ["F", "8c", 0.1716, 0.3026, 0.0338], ["F", "8c", 0.1953, 0.1018, 0.9973]], "relaxed_in": "r²SCAN", "starting_structure": "a calculated one, made by putting other elements into a structure from the Materials Project or the Crystallography Open Database and relaxing it with the learned potential PET-OMat"}, "ground_state": {"method": "r²SCAN", "program": "our DFT code", "energy_above_hull_meV_per_atom": 17, "magnetic_order": "none"}, "notes_on_the_results": {"notes": ["Aligned by the mean electrostatic potential, HSE06's valence-band top lies 1.14 eV below r²SCAN's, and its conduction-band bottom 0.41 eV above r²SCAN's, whose gap is 6.79 eV with the supercell's settings. Unless it is said below, a deep level stays put while those edges move, so its depth changes by that edge's shift.", "The formation energies and levels are from single points in our DFT code with r²SCAN, at the same k-point, on the structures that VASP relaxed: the perfect cell's and the defect's at charges of +1, 0 and −1, and also as the trapped hole distorts it. The elements' energies are our DFT code's too, as the chemical potentials are. The structures, the spins, the orbitals that decide which states count and the relaxation that follows a capture are VASP's. So are r²SCAN's own gap and band edges above, and the energy by which the perfect crystal traps a carrier, which therefore compares only roughly with the energies here.", "At the level (0/−1) the hole is localised on a single F (one with 2 Mg neighbours). Its energy is taken from the orbital that it empties, in the distorted cell with that orbital filled, since r²SCAN would spread it out, and moves with the valence-band top from r²SCAN to HSE06. It isn't known whether the defect can turn positive, since no starting structure put a second hole into the first one's distortion.", "At a charge of −1, it has 6 F at 1.89 to 2.05 Å, where Ga had 6 F at 1.84 to 1.97 Å. At a charge of 0 the defect has the localised hole. 91% of its orbital is on one F. The F's 2 bonds to Mg, of 1.85 to 1.89 Å, lengthen by 0.28 Å. The F moves 0.22 Å relative to those neighbours.", "These energies put the crystal 17 meV per atom above its competing phases of other formulas, which is within the functional's error, so it is taken as level with them, which narrows the chemical potentials' range or fixes them.", "At a charge of 0 the defect can capture an electron from the conduction-band bottom, which frees 4.95 eV. The atoms then move, by 2.8 amu^½ Å in mass-weighted distance, and give 1.93 eV to phonons, so the emission peaks at 3.02 eV. Of that relaxation, 0.59 eV is the correction for the cell's size, mostly for the ions' polarisation beyond it. The motion and its forces are only those within the cell. By the forces that set off that motion, the phonons' mean energy is 49 meV, and so the Huang–Rhys factor is 40. That makes the band 0.72 eV wide at half its height in the cold, and 0.84 eV at 300 K. The two states' parabolas cross 1.2 eV up, which is the classical barrier to capture without light. Any error in HSE06's gap passes into these energies. Stiff modes rule the phonons' mean energy, so the Huang–Rhys factor is a lower bound. The electron is taken from its band's edge, though by this method it first traps itself in this crystal, by 0.63 eV, which would lower the zero-phonon line by as much. In our tests in GaN, this method's emission peaks were 0.15 to 0.9 eV too low.", "These further numbers aren't settled. A state at a charge of +1 isn't counted, since this method can't put a further, loosely held hole on the same footing as the trapped first one. If it is counted, then by r²SCAN's own states, at +1, 0 and −1, without the trapped one, (+1/0) lies 0.96 eV above the valence-band top.", "By this method a hole also traps itself in the perfect crystal, by 1.87 eV, so no more than the rest of its depth binds it to the defect.", "F₂ is taken as no richer than at 1000 K and 1 bar, and all else is at 0 K. With the Fermi level less than 4.20 eV below the conduction-band bottom its energy is below zero, so it would form until it had pushed the Fermi level back.", "Only the nearest neighbours are listed, so longer bonds may be left out. HSE06 often makes so wide a gap too narrow, by a few tenths of an eV or, in the widest, by over 2 eV, so levels may lie further from one edge or both than is given, and one just inside the true gap may be missed. The edges' error also passes into the formation energies of charged states, and of those with a shallow or localised carrier."]}, "run_times": {"this_property": ["Our DFT code, r²SCAN single point (14 atoms, 75 k-points): 11 s on 4 vCPUs (Intel Xeon).", "Our DFT code, HSE06 single point (14 atoms, 36 k-points): 16 s on 16 vCPUs (AMD EPYC).", "Our DFT code, r²SCAN single point with band energies (14 atoms, 144 k-points, bands at 4 k-points): 12 s on 4 vCPUs (AMD EPYC).", "Our DFT code, r²SCAN DFPT Γ-point phonons, permittivity and Born charges with their ground state (14 atoms, 75 k-points, further k-points of its own for the field's response): 27 s on 16 vCPUs (AMD EPYC).", "pydefect, finite-size charge corrections, 20 runs: 2 to 4 s each on 4 vCPUs (AMD EPYC), summing to 45 s.", "Our DFT code, r²SCAN single point, 5 runs (84 atoms, 1 k-point): from 19 s (charged cell) to 70 s (spin-polarised, charged cell) on 4 vCPUs (Intel Xeon), summing to 3.0 min.", "Our DFT code, r²SCAN single point with band energies (14 atoms, 144 k-points, bands at 16 k-points): 15 s on 4 vCPUs (Intel Xeon).", "Its runs, timed or not, include those on the perfect crystal, and any on an element, but not those behind its hull of competing phases."]}}